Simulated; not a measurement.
{"subject": "Diffusion of one Mo adatom at a close-packed step, with Ti in every second site of its edge, of Mo(110)", "series": ["Mo adatoms at a close-packed step of Mo(110), with a solute in its edge, in which the solute changes"], "substrate": "The cell has Mo₇₈Ti₂ and one adatom, in 10.84 × 11.71 Å at 90°, and is 24.6 Å high. It was cut from the bcc crystal (a = 3.130 Å in PBEsol), with close-packed rows along x, and its lowest 40 atoms are held. The slab is the vicinal (5 4 1) face, whose straight steps have no kinks and lie only four or five rows apart. The added element's arrangement is a chosen model, and wasn't compared with others, such as mixed, clustered or misfitted ones. The clean slab was relaxed in each semilocal method, also from one random shake, which found nothing lower by over 0.02 eV. No other reconstruction was tried, whatever the real face does.", "method": {"PBEsol": "Plane-wave PAW in the DFT code, with a cutoff of 420 eV (the middle of a smooth one), 3 × 3 k-points centred on Γ, Gaussian smearing of 0.15 eV extrapolated to zero, and a dipole correction. Sites and saddles were run without spin, unless a test of each found a lower magnetic state. Each site and saddle is converged to 0.03 eV/Å on DFT's own forces, and each saddle's DFT curvature along its path is negative or nearly zero, unless a doubt says otherwise. Forces had an SCF tolerance of 1e-6 eV an atom, which is looser than the default. Each energy had the default, and the program's search for lower electronic states. In a magnetic slab that search keeps the order of the slab's moments.", "r²SCAN+rVV10": "Converged in the same way at its own lattice constant (+0.4%), with a cutoff of 450 eV. Its points began at PBEsol's, and it had no search of its own for other sites or paths.", "RPBE": "Converged in the same way at its own lattice constant (+1.4%), with a cutoff of 420 eV. Its points began at PBEsol's, and it had no search of its own for other sites or paths.", "search": "The learned potential PET-MAD-S v1.6.0 and then PET-OMAD-S v1.0.0, corrected to this case's 73 PBEsol points, proposed the structures. From 36 unlike places it found 8 sites and traced 8 paths between sites, and 4 exchanges with one surface atom, of which DFT followed the lowest if it came within about 0.6 eV of the hops. Every energy here is DFT's, but which sites a saddle joins, and the stability of each point in other directions, rest on that corrected potential.", "left_out": "The energies have no zero-point or thermal part, and no spin–orbit coupling. The cell is neutral, and the surface has no defects but those named."}, "known_errors": ["Against 5 measured barriers along steps, r²SCAN+rVV10's median error is 35% (0.27 eV), and against 10 measured Ehrlich–Schwoebel barriers it is 0.15 eV (120% of their mean size), with 0.68 eV the worst. PBEsol's are 39% and 136%, and RPBE's 30% and 98%. Always guessing the median measured value would err by 18% and 0.05 eV (44%), so both miss our marks. It was noticed afterwards that one measured descent probably counts from a trap at the step's brink. Counted so, r²SCAN+rVV10's median error falls to 0.10 eV (85%), which still misses. Real steps have kinks, at which descent can be easier. On flat faces, mostly of metals, r²SCAN+rVV10's barriers have a median error of 26% against 87 measurements, which misses our mark of 20%.", "Against 26 measured adsorption energies of metal atoms, nearly all on metals, r²SCAN+rVV10's median error is 26% (0.53 eV; always guessing the measured median gives 15%), and it binds too strongly in 21. That misses our mark of 10%.", "A harder search from other starts, begun on another potential, was made for 7 random cases of this sort (1 slower one had not ended, and may do worse). It changed none of 27 barriers by over 0.03 eV, and 1 more had a value in only one of the searches. Rearranged structures are only met by chance, and it met one over 0.1 eV below the usual search's lowest in none of those cases.", "In 4 random cases at steps, one more layer with a finer k-mesh and more vacuum changed barriers by a mean of 0.02 eV (4% of their mean size) and at most 0.05 eV, and adsorption energies by a mean of 0.01 eV (1% or less of their mean size) and at most 0.01 eV. It changed one case's Ehrlich–Schwoebel barriers by more, from +0.09 to -0.06 eV by a hop, and from -0.07 to -0.16 by exchange. Wider terraces weren't tried. "], "meanings": "An adsorption energy is from the clean slab and the free atom, and is negative where the atom binds. The terrace's hop runs along the step, between the first and second rows behind the edge's own. A barrier for descending counts from the lowest site at the brink, or from the terrace's if the brink has none. An Ehrlich–Schwoebel barrier is the descent's saddle less that of the terrace's hop. In an exchange the adatom takes the place of an atom of the edge, and pushes it out to the step's foot. Exchange on the terrace and along the foot isn't covered, though on some (100) faces it is the terrace's easier move.", "doubts": ["Some of these results are doubtful; see the notes after them."], "energies_eV": {"barrier for hopping along the step's foot": {"PBEsol": 0.739, "r²SCAN+rVV10": 0.731, "RPBE": 0.703}, "barrier for descending by a hop": {"PBEsol": 2.271, "r²SCAN+rVV10": 2.276, "RPBE": 2.103}, "Ehrlich–Schwoebel barrier, by a hop": {"PBEsol": 1.781, "r²SCAN+rVV10": 1.815, "RPBE": 1.625}, "barrier for descending by exchange": {"PBEsol": 0.68, "r²SCAN+rVV10": 0.71, "RPBE": 0.727}, "energy at the step's foot, from the terrace": {"PBEsol": -0.813, "r²SCAN+rVV10": -0.79, "RPBE": -0.663}, "adsorption energy at the step's foot": {"PBEsol": -6.662, "r²SCAN+rVV10": -5.558, "RPBE": -5.304}, "adsorption energy in the rearranged structure": {"PBEsol": -6.781}}, "agreement_between_methods": ["The barrier for hopping along the step's foot spans 0.036 eV among these 3 methods, or 5% of their mean size.", "The adsorption energy at the step's foot spans 1.358 eV among these 3 methods, or 23% of their mean size.", "Of descent by a hop and descent by exchange, descent by exchange is lower in PBEsol, r²SCAN+rVV10 and RPBE.", "They agree on the sign of each energy that more than one of them gives."], "rates_per_second": {"about": "At 25, 100, 250 and 400 °C, for crossing one copy of that saddle from the site that its barrier counts from, by transition-state theory with no tunnelling or recrossing. Every method takes PBEsol's prefactors, which treat the adatom alone, on a held slab, as a quantum harmonic oscillator. The prefactors haven't been checked against measurements, and an error of 0.1 eV in a barrier changes a rate 49-fold at 25 °C and 5.6-fold at 400 °C.", "hopping on the terrace": {"prefactor": "2.1e12, 2.1e12, 2.1e12, 2.1e12 (from vibrations of 1.9, 4.1 and 7.1 THz at the site, and 3.7 and 7.2 THz across the saddle)", "PBEsol": "1.9e0, 5.0e2, 2.9e5, 9.6e6", "r²SCAN+rVV10": "2.2e0, 5.7e2, 3.1e5, 1.0e7", "RPBE": "9.1e0, 1.7e3, 6.9e5, 1.9e7", "fastest_over_slowest": "4.7, 3.5, 2.4, 2"}, "hopping along the step's foot": {"prefactor": "2.6e12, 2.6e12, 2.6e12, 2.6e12 (from vibrations of 2.5, 3.3 and 6.5 THz at the site, and 3.2 and 6.6 THz across the saddle)", "PBEsol": "8.3e-1, 2.7e2, 1.9e5, 7.5e6", "r²SCAN+rVV10": "1.1e0, 3.4e2, 2.3e5, 8.6e6", "RPBE": "3.4e0, 8.2e2, 4.3e5, 1.4e7", "fastest_over_slowest": "4.1, 3.1, 2.2, 1.9"}, "descending by a hop": {"prefactor": "3.3e12, 3.2e12, 3.2e12, 3.2e12 (from vibrations of 2.2, 4.0 and 7.0 THz at the site, and 2.8 and 6.8 THz across the saddle)", "PBEsol": "1.3e-26, 6.9e-19, 4.3e-10, 3.2e-5", "r²SCAN+rVV10": "1.1e-26, 5.9e-19, 3.8e-10, 2.9e-5", "RPBE": "9.2e-24, 1.3e-16, 1.8e-8, 5.8e-4", "fastest_over_slowest": "8.4e2, 2.2e2, 46, 20"}, "descending by exchange": {"prefactor": "2.1e12, 2.1e12, 2.1e12, 2.1e12 (assumed to be that for hopping on the terrace, so these rates may be tenfold off or more)", "PBEsol": "6.6e0, 1.4e3, 5.8e5, 1.7e7", "r²SCAN+rVV10": "2.1e0, 5.3e2, 3.0e5, 1.0e7", "RPBE": "1.1e0, 3.1e2, 2.0e5, 7.4e6", "fastest_over_slowest": "6.2, 4.3, 2.8, 2.2"}}, "sites_and_saddles_in_PBEsol": {"terrace site": {"nearest_neighbours_A": "1 Mo at 2.37, 1 Mo at 2.39, 1 Mo at 2.71, 1 Mo at 2.82", "distance_beyond_the_edge's_row_A": -3.77, "height_over_the_edge's_row_A": 1.91, "most_displaced_atom_of_the_slab": "Mo, by 0.11 Å", "adatom's_Bader_charge_e": -0.1, "adatom's_Hirshfeld_moment_muB": 0.0, "change_in_the_work_function_eV": -0.28, "atoms_around_the_adatom_A": "Mo 0.00 0.00 0.00; Mo 0.97 0.88 -1.98; Mo -0.85 -1.64 -1.52; Mo -1.73 0.89 -1.88; Mo 1.87 -1.55 -1.44; Mo 0.05 -0.79 -3.86; Mo -3.57 -1.54 -1.53; Mo 0.04 3.40 -2.44"}, "saddle on the terrace": {"nearest_neighbours_A": "1 Mo at 2.32, 1 Mo at 2.33", "distance_beyond_the_edge's_row_A": -3.73, "height_over_the_edge's_row_A": 1.94, "most_displaced_atom_of_the_slab": "Ti, by 0.14 Å", "adatom's_Bader_charge_e": -0.07, "adatom's_Hirshfeld_moment_muB": 0.0, "change_in_the_work_function_eV": -0.27, "adatom's_rough_share_of_the_motion_along_the_path": 0.94, "atoms_around_the_adatom_A": "Mo 0.00 0.00 0.00; Mo 0.44 -1.66 -1.56; Mo -0.49 0.99 -2.05; Mo 2.20 0.86 -1.95; Mo -2.23 -1.53 -1.49; Mo 3.13 -1.64 -1.53; Mo -3.19 0.95 -1.98; Mo 1.32 -0.74 -3.88; Mo -1.40 -0.78 -3.87"}, "site at the brink": {"energy_over_the_terrace_site_eV": 0.221, "nearest_neighbours_A": "1 Mo at 2.35, 1 Mo at 2.36, 1 Mo at 2.66", "distance_beyond_the_edge's_row_A": -1.27, "height_over_the_edge's_row_A": 1.84, "most_displaced_atom_of_the_slab": "Ti, by 0.11 Å", "adatom's_Bader_charge_e": -0.22, "adatom's_Hirshfeld_moment_muB": 0.0, "change_in_the_work_function_eV": -0.19, "atoms_around_the_adatom_A": "Mo 0.00 0.00 0.00; Mo -0.65 -1.65 -1.53; Mo 1.08 0.86 -1.92; Mo -1.67 0.89 -1.86; Ti 2.00 -1.64 -1.37; Mo 0.19 -0.85 -3.79; Ti -3.40 -1.59 -1.46; Mo 0.16 3.36 -2.40"}, "saddle of the descent by a hop": {"energy_over_the_terrace_site_eV": 2.492, "nearest_neighbours_A": "1 Mo at 2.15, 1 Ti at 2.32", "distance_beyond_the_edge's_row_A": 0.73, "height_over_the_edge's_row_A": 1.64, "most_displaced_atom_of_the_slab": "Mo, by 0.11 Å", "adatom's_Bader_charge_e": -0.18, "adatom's_Hirshfeld_moment_muB": 0.0, "change_in_the_work_function_eV": -0.14, "adatom's_rough_share_of_the_motion_along_the_path": 0.88, "atoms_around_the_adatom_A": "Mo 0.00 0.00 0.00; Mo 1.19 0.45 -1.73; Ti -1.64 0.38 -1.61; Mo 0.15 2.90 -2.10; Mo 0.17 -1.39 -3.42; Mo -0.68 1.17 -3.93"}, "saddle of the descent by exchange": {"energy_over_the_terrace_site_eV": 0.901, "nearest_neighbours_A": "1 Mo at 2.31, 1 Mo at 2.47, 1 Mo at 2.53, 1 Ti at 2.67", "distance_beyond_the_edge's_row_A": -0.85, "height_over_the_edge's_row_A": 1.2, "most_displaced_atom_of_the_slab": "Mo, by 1.03 Å, with its neighbours 1 Mo at 2.31, 1 Mo at 2.38, 1 Mo at 2.66 Å", "adatom's_Bader_charge_e": -0.33, "adatom's_Hirshfeld_moment_muB": 0.0, "change_in_the_work_function_eV": -0.16, "adatom's_rough_share_of_the_motion_along_the_path": 0.31, "atoms_around_the_adatom_A": "Mo 0.00 0.00 0.00; Mo -0.44 -2.09 -0.88; Mo 1.37 1.50 -1.40; Mo -1.52 1.47 -1.40; Ti 2.26 -1.13 -0.85; Mo 0.32 -0.37 -3.05; Ti -3.16 -1.05 -0.95; Mo -2.37 -0.30 -3.22; Mo 1.32 -2.86 -2.73"}, "site at the step's foot": {"energy_over_the_terrace_site_eV": -0.813, "nearest_neighbours_A": "1 Mo at 2.38, 1 Mo at 2.56, 1 Mo at 2.64", "distance_beyond_the_edge's_row_A": 2.54, "height_over_the_edge's_row_A": -0.13, "most_displaced_atom_of_the_slab": "Mo, by 0.10 Å", "adatom's_Bader_charge_e": -0.22, "adatom's_Hirshfeld_moment_muB": 0.0, "change_in_the_work_function_eV": -0.05, "atoms_around_the_adatom_A": "Mo 0.00 0.00 0.00; Mo 0.79 0.75 -2.11; Mo -1.03 -1.72 -1.59; Mo -0.98 2.43 -0.31; Mo 1.69 -1.77 -1.59; Mo -1.99 0.74 -2.01; Ti 1.67 2.46 -0.23; Mo -0.16 -0.92 -3.99; Mo 3.49 0.76 -2.02; Mo -0.14 3.26 -2.54"}, "saddle along the step's foot": {"energy_over_the_terrace_site_eV": -0.074, "nearest_neighbours_A": "1 Mo at 2.33, 1 Mo at 2.45, 1 Ti at 2.64", "distance_beyond_the_edge's_row_A": 2.57, "height_over_the_edge's_row_A": -0.17, "most_displaced_atom_of_the_slab": "Mo, by 0.13 Å", "adatom's_Bader_charge_e": -0.25, "adatom's_Hirshfeld_moment_muB": 0.0, "change_in_the_work_function_eV": -0.02, "adatom's_rough_share_of_the_motion_along_the_path": 0.94, "atoms_around_the_adatom_A": "Mo 0.00 0.00 0.00; Mo -0.43 0.83 -2.14; Mo 0.52 -1.79 -1.59; Ti 0.51 2.58 -0.16; Mo 2.27 0.78 -1.93; Mo -2.19 -1.69 -1.56; Mo -2.17 2.54 -0.29; Mo -3.14 0.78 -1.97; Mo 3.21 -1.72 -1.58; Mo 3.20 2.55 -0.29"}, "rearranged structure": {"energy_over_the_terrace_site_eV": -0.932, "nearest_neighbours_A": "1 Mo at 2.53, 1 Mo at 2.61, 1 Mo at 2.64, 1 Ti at 2.67, 1 Mo at 2.67, 1 Mo at 2.70, 1 Mo at 3.01", "distance_beyond_the_edge's_row_A": 0.06, "height_over_the_edge's_row_A": 0.03, "most_displaced_atom_of_the_slab": "Ti, by 2.68 Å, with its neighbours 1 Mo at 2.51, 1 Mo at 2.63, 1 Mo at 2.67, 1 Mo at 2.89 Å", "adatom's_Bader_charge_e": -0.3, "adatom's_Hirshfeld_moment_muB": 0.0, "change_in_the_work_function_eV": -0.15, "atoms_around_the_adatom_A": "Mo 0.00 0.00 0.00; Mo 0.85 0.80 -2.25; Mo -0.93 -1.76 -1.69; Mo 2.64 0.03 -0.02; Ti 0.90 -2.48 0.43; Mo -2.67 0.05 -0.03; Mo -0.87 2.52 -0.42; Mo -1.86 0.80 -2.23; Mo 1.81 -1.71 -1.78; Mo 1.82 2.50 -0.39"}}, "clean_surface": {"work_function_eV": {"PBEsol": 4.32, "r²SCAN+rVV10": 4.35, "RPBE": 4.06}, "largest_Hirshfeld_moment_of_an_atom_muB": {"PBEsol": 0.0, "r²SCAN+rVV10": 0.38, "RPBE": 0.0}}, "free_atom": {"moment_muB": {"PBEsol": 6.0, "r²SCAN+rVV10": 6.0, "RPBE": 6.0}}, "notes_on_the_results": {"doubts": ["The search met a structure in which the atom has gone beneath the surface, or displaced or reacted with its atoms, and which is 0.12 eV lower in PBEsol. So any barriers are those of a metastable adatom, and the barrier to that structure, which wasn't calculated, may be lower.", "For the terrace site, saddle on the terrace and clean slab, the program warned in r²SCAN+rVV10 that it couldn't confirm the electronic state as the lowest.", "The clean slab is magnetic in r²SCAN+rVV10 (up to 0.38 μB on an atom), but not in PBEsol and RPBE. That magnetism may be an error of the functional, which its values then carry."]}, "run_times": ["r²SCAN+rVV10 relaxation of a bulk metal in the DFT code (1 atoms): 9 s on 8 vCPUs (AMD EPYC).", "r²SCAN+rVV10 relaxation of a clean slab (80 atoms): 4,306 s on 16 vCPUs (AMD EPYC).", "PBEsol relaxation of a bulk metal in the DFT code (1 atoms): 7 s on 8 vCPUs (AMD EPYC).", "PBEsol relaxation of a clean slab, 2 runs (80 atoms): 211 to 393 s each on 16 vCPUs (AMD EPYC).", "search for sites and paths on the learned potential PET-MAD-S v1.6.0 (81 atoms): 889 s on 8 vCPUs (AMD EPYC).", "PBEsol single points that steer the search in the DFT code, 12 runs (81 atoms): 163 to 703 s each on 16 vCPUs (AMD EPYC, Intel Xeon).", "search for sites and paths on the learned potential PET-OMAD-S v1.0.0, corrected to the DFT points so far, 5 runs (81 atoms): 193 to 676 s each on 8 vCPUs (AMD EPYC, Intel Xeon).", "PBEsol points that settle a minimum, and its search for lower states, in the DFT code, 5 runs (81 atoms): 351 to 813 s each on 16 vCPUs (AMD EPYC, Intel Xeon).", "PBEsol points that settle a saddle, and its search for lower states, in the DFT code, 9 runs (81 atoms): 399 to 741 s each on 16 vCPUs (AMD EPYC).", "PBEsol single point of a clean slab, with the search for lower states, in the DFT code (80 atoms): 360 s on 16 vCPUs (AMD EPYC).", "PBEsol states of a free atom in the DFT code (1 atoms): 10 s on 8 vCPUs (AMD EPYC).", "PBEsol single points for the adatom's vibrations in the DFT code, 6 runs (81 atoms): 209 to 395 s each on 16 vCPUs (AMD EPYC, Intel Xeon).", "r²SCAN+rVV10 single point of a clean slab, with the search for lower states, in the DFT code (80 atoms): 3,446 s on 16 vCPUs (Intel Xeon).", "r²SCAN+rVV10 states of a free atom in the DFT code (1 atoms): 25 s on 8 vCPUs (AMD EPYC).", "r²SCAN+rVV10 points that settle a minimum, and its search for lower states, in the DFT code, 3 runs (81 atoms): 2,215 to 2,906 s each on 16 vCPUs (AMD EPYC).", "r²SCAN+rVV10 points that settle a saddle, and its search for lower states, in the DFT code, 6 runs (81 atoms): 2,330 to 7,257 s each on 16 vCPUs (AMD EPYC, Intel Xeon).", "RPBE relaxation of a bulk metal in the DFT code (1 atoms): 7 s on 8 vCPUs (AMD EPYC).", "RPBE relaxation of a clean slab, 2 runs (80 atoms): 437 to 660 s each on 16 vCPUs (Intel Xeon).", "RPBE single point of a clean slab, with the search for lower states, in the DFT code (80 atoms): 444 s on 16 vCPUs (AMD EPYC).", "RPBE states of a free atom in the DFT code (1 atoms): 9 s on 8 vCPUs (AMD EPYC).", "RPBE points that settle a minimum, and its search for lower states, in the DFT code, 3 runs (81 atoms): 417 to 652 s each on 16 vCPUs (AMD EPYC, Intel Xeon).", "RPBE points that settle a saddle, and its search for lower states, in the DFT code, 6 runs (81 atoms): 426 to 698 s each on 16 vCPUs (AMD EPYC, Intel Xeon)."]}